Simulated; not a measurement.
{"subject": "A step of wet etching: the Si–Si bond of Si(OH)F–Si on an edge of a ten-atom cage cut from silicon and capped with H, as on a (100) face, attacked in water by HF with H₃O⁺, with 3 further water molecules", "context": "The cluster is a free molecule that stands for one site of silicon, with no lattice to hold it. The etchant is met in acidified HF. Clusters and etchants are crossed systematically, so this needn't be a workable etch, and one step's rate isn't a film's etch rate.", "cluster_smiles": "O[Si:1]1(F)[SiH]2[SiH2][SiH]3[SiH2][SiH]([SiH2]2)[SiH2][SiH:2]1[SiH2]3", "etchant_smiles": "[FH:3].[OH3+]", "numbered_atoms": "1 is the centre, 2 leaves it, and 3 or an atom like it attacks. Protons on N, O, S and halogens are free to move, so the names are of the starting forms.", "total_charge": 1, "method": {"search": "A learned potential (OrbMol-v2), with a correction for the solvent that we fitted to DFT, searched at random for the complexes, intermediates and saddles, with protons passing directly or by way of the other molecules. It kept only paths on which the named etchant breaks the named bond, though a water may bind the centre too, and which leave the cluster's other bonds whole. So an attack by another of the molecules, on another bond or on a capping group may be faster. Most of that search ran on a quicker network that we taught to copy the potential, which then refined the lowest. All structures are closed shells, so no path by way of radicals, or of the solid's own electrons and holes, was searched.", "structures_and_vibrations": "B3LYP-D4 in PySCF, in a C-PCM continuum of water with SMD's radii (but at least 2 Å for metals), then converged the lowest candidates, followed each saddle downhill to both its ends by relaxations in short steps, and gave the vibrations, by differences of its forces. Its basis is def2-SVP on H to F, and def2-TZVP on heavier atoms without the main groups' f functions, with diffuse functions on N, chalcogens and halogens. Every structure, vibration and energy here is from DFT or beyond. ", "energies": "Final energies are single points by PySCF, in the def2-TZVPD basis with density fitting, in SMD's continuum of water at 25 °C, with SMD18's radii for Br and I and at least 2 Å for each metal. Elements past Kr have def2's scalar-relativistic core potentials, and there is no other relativity, no spin–orbit coupling and no counterpoise correction. The second continuum is C-PCM, with 1.2 times the van der Waals radii (1.32 Å for H, and at least 2.4 Å for metals) and no surface tensions. The values in a vacuum are on the same structures. There most ions with two or more negative charges don't bind their last electrons, which only the basis holds in. CCSD(T) is a composite estimate of its basis limit in a vacuum, with ωB97M-V's solvation energy added: Hartree–Fock in quadruple zeta, MP2's correlation extrapolated from triple and quadruple zeta (both by PySCF), and Psi4's DLPNO-CCSD(T) less its local MP2 in triple zeta, with its normal cut-offs, but for a tight one on pairs and looser ones on triples. The bases are jun-cc-pV(n+d)Z for H, B to F and Al to Cl, cc-pwCVnZ for the d block, and aug-cc-pwCVnZ less its highest diffuse shell for the heavier p block, with core potentials from Cu on. The d block's outer cores and the heavier p block's d shells are correlated, and other cores are frozen. On 14 small reactions of ours, the local approximation was 0.014 eV (0.6% of their mean size) from canonical CCSD(T) on average, and at most 0.04 eV (3%), and bound every complex a little too weakly.", "charges_and_bond_orders": "Charges, Wiberg's bond orders (both in intrinsic atomic orbitals) and frontier levels are ωB97M-V's in SMD. Atoms are numbered by their lines in that point's own structure, and angles are in degrees.", "free_energies": "A free energy adds to each method's energy the zero-point and thermal terms of a rigid rotor and harmonic oscillator, with Grimme's free-rotor entropy for soft modes, at 1 mol/L. Each state is the lowest arrangement that was found for it, with no symmetry number or entropy of conformers, so values are for one bond. Changes of conformer and of hydrogen bonds, the moves of protons away from an intermediate's centre or within the reactants' and products' complexes, and a metal's uptake of water are all taken to be fast.", "barriers_and_rates": "The barrier is the largest rise in free energy along the path, from the separate reactants, their complex, or any intermediate that is reached before that rise's top. B3LYP-D4, with estimated thermal terms, judges which minima off the path are so reached. But where such a minimum seemed deep enough to raise the barrier, and its way in lay within about 30 kJ/mol of that top, ωB97M-V at 25 °C settles it for all methods. Every method's barrier is along the path that is lowest by ωB97M-V, which needn't be its own lowest. Rates are Eyring's, with no tunnelling or recrossing. The continuum is that of pure water at 25 °C at every temperature, which is a rough stand-in for a hot or concentrated bath, and its own entropy is counted in the energy. Bringing molecules together costs a gas's entropy here, so a barrier from the separate reactants probably grows too fast with temperature, by roughly 15 kJ/mol in 100 K, and these rates give no reliable activation energy."}, "known_errors": "These calculations missed their check against measurements, in every method. On 31 measured rates of molecules in water, ωB97M-V's barriers are 13 kJ/mol (17%) off on average, which is over a hundredfold in rate. It orders 49 of 53 clearly different pairs of molecules' rates rightly, but its differences are about as far off as the measured ones are large. Against 19 etch rates of Si, Ge and their compounds, each taken as one site's barrier, it's 27 kJ/mol (30%) off, and orders only 16 of 21 clear pairs rightly, so it doesn't predict selectivities. Its 22 activation energies are 30 kJ/mol (51%) too low on average. No molecule tested an oxidation, fluoride's attack on Si, or any bond of Si or Ge but Si–O, and nothing tested HfO₂, ZrO₂, a low-k film or any III–V compound but AlN. For Si–Si and Si–H bonds, ωB97M-V's barriers are 4 kJ/mol (5%) off on average against five etch rates of silicon, in baths with no oxidant. In our own tests, three new searches in place of the one, with an earlier and less thorough way of following them up, moved 102 barriers by 4 kJ/mol (6%) on average, 13 of them by over 10, and by at most 26. Converging and vibrating the structures again in a triple-zeta basis on every atom moved 21 smaller cases' barriers by 1.2 kJ/mol (1.4%) on average, and by at most 4. The forces leave out the grid's response. Adding it, on a finer grid, moved 34 structures' free energies by 0.3 kJ/mol on average (0.4% of a typical barrier), and by at most 3.", "separate_reactants": {"about": "The zero of every level is the cluster alone at 1 mol/L, and the etchant together with its waters at 1 mol/L, each in the continuum. That leaves out the coming together of HF and H₃O⁺ from a dilute bath, whose free energy is +21 kJ/mol by ωB97M-V at 1 mol/L, from three waters round each.", "cluster": {"centre": "Si2", "centre's_charge": 1.17, "centre's_neighbours": [{"atoms": "Si2–Si11", "group": "SiH(Si)(Si), which leaves", "length_ang": 2.345, "bond_order": 0.93, "charge": -0.03}, {"atoms": "Si2–O1", "group": "OH", "length_ang": 1.651, "bond_order": 0.8, "charge": -0.89, "hydrogen_bonds_accepted": 0, "angle_from_the_leaving_atom": 107}, {"atoms": "Si2–F3", "group": "F", "length_ang": 1.641, "bond_order": 0.6, "charge": -0.59, "hydrogen_bonds_accepted": 0, "angle_from_the_leaving_atom": 108}, {"atoms": "Si2–Si4", "group": "SiH(Si)(Si)", "length_ang": 2.351, "bond_order": 0.92, "charge": -0.05, "angle_from_the_leaving_atom": 113}], "highest_filled_eV": -9.118, "lowest_empty_eV": 0.292}, "etchant_with_its_waters": {"molecules": "HF + H₃O⁺ + 3 H₂O", "highest_filled_eV": -12.274, "imaginary_modes_counted_as_real_per_cm": ["30i"]}}, "mechanism": "associative: the centre takes a new group, and the bond breaks afterwards", "lowest_path_found": [{"point": "the reactants' complex", "molecules": "Si₁₀H₁₅OF + HF + H₃O⁺ + 3 H₂O", "free_energy_at_25_C_kJ_per_mol": {"ωB97M-V": 23.5, "PBE0-D3(BJ)": 19.3, "r²SCAN-D4": 23.4, "LC-ωPBE-D3(BJ)": 23.4, "ωB97M-V in C-PCM": 25.6}, "energy_without_thermal_terms_by_ωB97M-V_kJ_per_mol": -37.7, "centre": "Si2", "centre's_charge": 1.13, "centre's_neighbours": [{"atoms": "Si2–Si11", "group": "SiH(Si)(Si), which leaves", "length_ang": 2.344, "bond_order": 0.94, "charge": -0.02}, {"atoms": "Si2–O1", "group": "OH", "length_ang": 1.65, "bond_order": 0.79, "charge": -0.86, "hydrogen_bonds_accepted": 1, "angle_from_the_leaving_atom": 108}, {"atoms": "Si2–F3", "group": "F", "length_ang": 1.653, "bond_order": 0.58, "charge": -0.57, "hydrogen_bonds_accepted": 1, "angle_from_the_leaving_atom": 109}, {"atoms": "Si2–Si4", "group": "SiH(Si)(Si)", "length_ang": 2.348, "bond_order": 0.93, "charge": -0.04, "angle_from_the_leaving_atom": 115}], "imaginary_modes_counted_as_real_per_cm": ["0i"]}, {"point": "saddle 1", "what": "Between the two ends of its descents, Si2–F13 forms and H36 moves from F13 to O14.", "unstable_mode_per_cm": "200i", "that_mode_mostly_changes": ["Si2–F13", "O14–H36", "F13–H36"], "free_energy_at_25_C_kJ_per_mol": {"ωB97M-V": 51.2, "PBE0-D3(BJ)": 61.2, "r²SCAN-D4": 60.1, "LC-ωPBE-D3(BJ)": 53.6, "ωB97M-V in C-PCM": 60.3}, "energy_without_thermal_terms_by_ωB97M-V_kJ_per_mol": -6.9, "centre": "Si2", "centre's_charge": 1.08, "centre's_neighbours": [{"atoms": "Si2–Si11", "group": "SiH(Si)(Si), which leaves", "length_ang": 2.344, "bond_order": 0.94, "charge": 0.0}, {"atoms": "Si2–O1", "group": "OH₂", "length_ang": 1.773, "bond_order": 0.56, "charge": -0.72, "hydrogen_bonds_accepted": 0, "angle_from_the_leaving_atom": 99}, {"atoms": "Si2–F3", "group": "F", "length_ang": 1.639, "bond_order": 0.62, "charge": -0.56, "hydrogen_bonds_accepted": 1, "angle_from_the_leaving_atom": 119}, {"atoms": "Si2–Si4", "group": "SiH(Si)(Si)", "length_ang": 2.342, "bond_order": 0.94, "charge": 0.02, "angle_from_the_leaving_atom": 116}, {"atoms": "Si2–F13", "group": "F", "length_ang": 2.337, "bond_order": 0.16, "charge": -0.57, "hydrogen_bonds_accepted": 1, "angle_from_the_leaving_atom": 85}], "other_changing_bonds": [{"atoms": "F13–H36", "length_ang": 1.137, "bond_order": 0.41}, {"atoms": "O14–H36", "length_ang": 1.211, "bond_order": 0.41}]}, {"point": "intermediate 1", "what": "an adduct", "molecules": "Si₁₀H₁₆OF₂ + H₃O⁺ + 3 H₂O", "free_energy_at_25_C_kJ_per_mol": {"ωB97M-V": 30.3, "PBE0-D3(BJ)": 42.9, "r²SCAN-D4": 42.2, "LC-ωPBE-D3(BJ)": 37.7, "ωB97M-V in C-PCM": 41.0}, "energy_without_thermal_terms_by_ωB97M-V_kJ_per_mol": -47.6, "centre": "Si2", "centre's_charge": 1.14, "centre's_neighbours": [{"atoms": "Si2–Si11", "group": "SiH(Si)(Si), which leaves", "length_ang": 2.348, "bond_order": 0.93, "charge": 0.0}, {"atoms": "Si2–O1", "group": "OH₂", "length_ang": 2.085, "bond_order": 0.32, "charge": -0.71, "hydrogen_bonds_accepted": 0, "angle_from_the_leaving_atom": 89}, {"atoms": "Si2–F3", "group": "F", "length_ang": 1.722, "bond_order": 0.49, "charge": -0.61, "hydrogen_bonds_accepted": 1, "angle_from_the_leaving_atom": 96}, {"atoms": "Si2–Si4", "group": "SiH(Si)(Si)", "length_ang": 2.353, "bond_order": 0.92, "charge": -0.02, "angle_from_the_leaving_atom": 116}, {"atoms": "Si2–F13", "group": "F", "length_ang": 1.665, "bond_order": 0.58, "charge": -0.56, "hydrogen_bonds_accepted": 1, "angle_from_the_leaving_atom": 121}]}, {"point": "saddle 2", "what": "Between the two ends of its descents, Si2–Si11 breaks and H33 moves from O1 to O14.", "unstable_mode_per_cm": "53i", "that_mode_mostly_changes": ["Si2–Si11"], "free_energy_at_25_C_kJ_per_mol": {"ωB97M-V": 81.7, "PBE0-D3(BJ)": 91.3, "r²SCAN-D4": 89.6, "LC-ωPBE-D3(BJ)": 107.7, "ωB97M-V in C-PCM": 104.3}, "energy_without_thermal_terms_by_ωB97M-V_kJ_per_mol": 14.2, "centre": "Si2", "centre's_charge": 1.62, "centre's_neighbours": [{"atoms": "Si2–Si11", "group": "SiH(Si)(Si), which leaves", "length_ang": 3.513, "bond_order": 0.1, "charge": -0.42}, {"atoms": "Si2–O1", "group": "OH", "length_ang": 1.656, "bond_order": 0.71, "charge": -0.84, "hydrogen_bonds_accepted": 1, "angle_from_the_leaving_atom": 69}, {"atoms": "Si2–F3", "group": "F", "length_ang": 1.623, "bond_order": 0.62, "charge": -0.59, "hydrogen_bonds_accepted": 0, "angle_from_the_leaving_atom": 168}, {"atoms": "Si2–Si4", "group": "SiH(Si)(Si)", "length_ang": 2.326, "bond_order": 0.93, "charge": -0.05, "angle_from_the_leaving_atom": 82}, {"atoms": "Si2–F13", "group": "F", "length_ang": 1.616, "bond_order": 0.63, "charge": -0.58, "hydrogen_bonds_accepted": 0, "angle_from_the_leaving_atom": 79}], "other_changing_bonds": [{"atoms": "O1–H33", "length_ang": 1.522, "bond_order": 0.18}, {"atoms": "O14–H33", "length_ang": 1.029, "bond_order": 0.64}], "other_imaginary_modes_counted_as_real_per_cm": ["29i"]}, {"point": "intermediate 2", "what": "an intermediate with the bond broken and a new group on the centre", "molecules": "Si₁₀H₁₅OF₂⁻ + 2 H₃O⁺ + 2 H₂O", "free_energy_at_25_C_kJ_per_mol": {"ωB97M-V": 71.8, "PBE0-D3(BJ)": 76.8, "r²SCAN-D4": 70.8, "LC-ωPBE-D3(BJ)": 99.1, "ωB97M-V in C-PCM": 99.2}, "energy_without_thermal_terms_by_ωB97M-V_kJ_per_mol": 4.8, "centre": "Si2", "centre's_charge": 1.65, "centre's_neighbours": [{"atoms": "Si2–Si11", "group": "SiH(Si)(Si), which leaves", "length_ang": 4.195, "bond_order": 0, "charge": -0.35}, {"atoms": "Si2–O1", "group": "OH", "length_ang": 1.624, "bond_order": 0.79, "charge": -0.89, "hydrogen_bonds_accepted": 1, "angle_from_the_leaving_atom": 40}, {"atoms": "Si2–F3", "group": "F", "length_ang": 1.629, "bond_order": 0.61, "charge": -0.57, "hydrogen_bonds_accepted": 1, "angle_from_the_leaving_atom": 134}, {"atoms": "Si2–Si4", "group": "SiH(Si)(Si)", "length_ang": 2.324, "bond_order": 0.92, "charge": -0.07, "angle_from_the_leaving_atom": 80}, {"atoms": "Si2–F13", "group": "F", "length_ang": 1.617, "bond_order": 0.63, "charge": -0.58, "hydrogen_bonds_accepted": 0, "angle_from_the_leaving_atom": 117}], "imaginary_modes_counted_as_real_per_cm": ["23i"]}, {"point": "saddle 3", "what": "Between the two ends of its descents, H18 moves from O1 to Si11 and H39 moves from O16 to O1.", "unstable_mode_per_cm": "149i", "that_mode_mostly_changes": ["Si11–H18", "O1–H18"], "free_energy_at_25_C_kJ_per_mol": {"ωB97M-V": 69.7, "PBE0-D3(BJ)": 71.4, "r²SCAN-D4": 63.6, "LC-ωPBE-D3(BJ)": 90.8, "ωB97M-V in C-PCM": 88.6}, "energy_without_thermal_terms_by_ωB97M-V_kJ_per_mol": 14.1, "note": "By ωB97M-V, with the thermal terms, it lies under a neighbouring minimum, and so is no barrier from that side.", "centre": "Si2", "centre's_charge": 1.64, "centre's_neighbours": [{"atoms": "Si2–Si11", "group": "SiH(Si)(Si), which leaves", "length_ang": 4.101, "bond_order": 0, "charge": -0.32}, {"atoms": "Si2–O1", "group": "OH", "length_ang": 1.62, "bond_order": 0.8, "charge": -0.89, "hydrogen_bonds_accepted": 1, "angle_from_the_leaving_atom": 42}, {"atoms": "Si2–F3", "group": "F", "length_ang": 1.615, "bond_order": 0.64, "charge": -0.58, "hydrogen_bonds_accepted": 0, "angle_from_the_leaving_atom": 145}, {"atoms": "Si2–Si4", "group": "SiH(Si)(Si)", "length_ang": 2.328, "bond_order": 0.92, "charge": -0.07, "angle_from_the_leaving_atom": 81}, {"atoms": "Si2–F13", "group": "F", "length_ang": 1.632, "bond_order": 0.6, "charge": -0.57, "hydrogen_bonds_accepted": 1, "angle_from_the_leaving_atom": 103}], "other_changing_bonds": [{"atoms": "O1–H18", "length_ang": 1.115, "bond_order": 0.52}, {"atoms": "O1–H39", "length_ang": 1.464, "bond_order": 0.21}, {"atoms": "Si11–H18", "length_ang": 1.973, "bond_order": 0.36}, {"atoms": "O16–H39", "length_ang": 1.047, "bond_order": 0.61}]}, {"point": "the products' complex", "molecules": "Si₁₀H₁₆OF₂ + H₃O⁺ + 3 H₂O", "free_energy_at_25_C_kJ_per_mol": {"ωB97M-V": -87.2, "PBE0-D3(BJ)": -64.2, "r²SCAN-D4": -74.3, "LC-ωPBE-D3(BJ)": -69.4, "ωB97M-V in C-PCM": -77.9}, "energy_without_thermal_terms_by_ωB97M-V_kJ_per_mol": -151.4, "centre": "Si2", "centre's_charge": 1.67, "centre's_neighbours": [{"atoms": "Si2–Si11", "group": "SiH₂(Si)(Si), which leaves", "length_ang": 5.153, "bond_order": 0, "charge": 0.19}, {"atoms": "Si2–O1", "group": "OH", "length_ang": 1.621, "bond_order": 0.78, "charge": -0.9, "hydrogen_bonds_accepted": 1}, {"atoms": "Si2–F3", "group": "F", "length_ang": 1.615, "bond_order": 0.63, "charge": -0.58, "hydrogen_bonds_accepted": 0}, {"atoms": "Si2–Si4", "group": "SiH(Si)(Si)", "length_ang": 2.324, "bond_order": 0.91, "charge": -0.07}, {"atoms": "Si2–F13", "group": "F", "length_ang": 1.618, "bond_order": 0.63, "charge": -0.58, "hydrogen_bonds_accepted": 0}]}], "barrier": {"at_25_C_kJ_per_mol": {"ωB97M-V": 81.7, "PBE0-D3(BJ)": 91.3, "r²SCAN-D4": 89.6, "LC-ωPBE-D3(BJ)": 107.7, "ωB97M-V in C-PCM": 104.3}, "range_over_the_methods_kJ_per_mol": 26.0, "that_range_as_percent_of_ωB97M-V's_barrier": 32, "by_ωB97M-V_it_runs": "from the separate reactants to saddle 2", "its_parts_by_ωB97M-V_kJ_per_mol": {"energy_in_a_vacuum": 107.1, "the_continuum": -92.8, "zero_point_energy": 13.1, "thermal_enthalpy": 1.3, "minus_T_times_entropy": 53.1}, "the_same_rise_by_the_structures'_B3LYP-D4_kJ_per_mol": 111.6}, "rates": [{"celsius": 25, "barrier_by_ωB97M-V_kJ_per_mol": 81.7, "log10_of_the_rate_per_second_with_1_mol_per_L_of_etchant_with_its_parts_together": {"ωB97M-V": -1.5, "PBE0-D3(BJ)": -3.2, "r²SCAN-D4": -2.9, "LC-ωPBE-D3(BJ)": -6.1, "ωB97M-V in C-PCM": -5.5}}, {"celsius": 80, "barrier_by_ωB97M-V_kJ_per_mol": 92.5, "log10_of_the_rate_per_second_with_1_mol_per_L_of_etchant_with_its_parts_together": {"ωB97M-V": -0.8, "PBE0-D3(BJ)": -2.2, "r²SCAN-D4": -2.0, "LC-ωPBE-D3(BJ)": -4.6, "ωB97M-V in C-PCM": -4.2}}], "another_path": {"mechanism": "associative: the centre takes a new group, and the bond breaks afterwards", "points": ["the reactants' complex", {"point": "saddle 4", "what": "Between the two ends of its descents, Si2–F13 forms and H33 moves from F13 to O17.", "unstable_mode_per_cm": "176i", "that_mode_mostly_changes": ["Si2–F13", "F13–H33", "O17–H33"], "free_energy_at_25_C_kJ_per_mol": {"ωB97M-V": 42.3, "PBE0-D3(BJ)": 51.0, "r²SCAN-D4": 47.5, "LC-ωPBE-D3(BJ)": 47.4, "ωB97M-V in C-PCM": 59.9}, "energy_without_thermal_terms_by_ωB97M-V_kJ_per_mol": -32.3, "centre": "Si2", "centre's_charge": 1.13, "centre's_neighbours": [{"atoms": "Si2–Si11", "group": "SiH(Si)(Si), which leaves", "length_ang": 2.343, "bond_order": 0.93, "charge": 0.01}, {"atoms": "Si2–O1", "group": "OH", "length_ang": 1.69, "bond_order": 0.71, "charge": -0.83, "hydrogen_bonds_accepted": 1, "angle_from_the_leaving_atom": 120}, {"atoms": "Si2–F3", "group": "F", "length_ang": 1.694, "bond_order": 0.52, "charge": -0.61, "hydrogen_bonds_accepted": 1, "angle_from_the_leaving_atom": 100}, {"atoms": "Si2–Si4", "group": "SiH(Si)(Si)", "length_ang": 2.351, "bond_order": 0.92, "charge": -0.02, "angle_from_the_leaving_atom": 115}, {"atoms": "Si2–F13", "group": "F", "length_ang": 2.228, "bond_order": 0.19, "charge": -0.59, "hydrogen_bonds_accepted": 1, "angle_from_the_leaving_atom": 85}], "other_changing_bonds": [{"atoms": "F13–H33", "length_ang": 1.224, "bond_order": 0.34}, {"atoms": "O17–H33", "length_ang": 1.136, "bond_order": 0.49}]}, {"point": "intermediate 3", "what": "an adduct", "molecules": "Si₁₀H₁₅OF₂⁻ + 2 H₃O⁺ + 2 H₂O", "free_energy_at_25_C_kJ_per_mol": {"ωB97M-V": 38.4, "PBE0-D3(BJ)": 49.5, "r²SCAN-D4": 46.6, "LC-ωPBE-D3(BJ)": 46.9, "ωB97M-V in C-PCM": 62.5}, "energy_without_thermal_terms_by_ωB97M-V_kJ_per_mol": -42.4, "centre": "Si2", "centre's_charge": 1.21, "centre's_neighbours": [{"atoms": "Si2–Si11", "group": "SiH(Si)(Si), which leaves", "length_ang": 2.356, "bond_order": 0.9, "charge": -0.02}, {"atoms": "Si2–O1", "group": "OH", "length_ang": 1.717, "bond_order": 0.66, "charge": -0.82, "hydrogen_bonds_accepted": 1, "angle_from_the_leaving_atom": 124}, {"atoms": "Si2–F3", "group": "F", "length_ang": 1.833, "bond_order": 0.38, "charge": -0.6, "hydrogen_bonds_accepted": 1, "angle_from_the_leaving_atom": 89}, {"atoms": "Si2–Si4", "group": "SiH(Si)(Si)", "length_ang": 2.356, "bond_order": 0.9, "charge": -0.04, "angle_from_the_leaving_atom": 114}, {"atoms": "Si2–F13", "group": "F", "length_ang": 1.744, "bond_order": 0.46, "charge": -0.65, "hydrogen_bonds_accepted": 0, "angle_from_the_leaving_atom": 93}]}, {"point": "saddle 5", "what": "Between the two ends of its descents, Si2–Si11 breaks.", "unstable_mode_per_cm": "44i", "that_mode_mostly_changes": ["Si2–Si11"], "free_energy_at_25_C_kJ_per_mol": {"ωB97M-V": 83.0, "PBE0-D3(BJ)": 94.3, "r²SCAN-D4": 92.2, "LC-ωPBE-D3(BJ)": 112.3, "ωB97M-V in C-PCM": 114.1}, "energy_without_thermal_terms_by_ωB97M-V_kJ_per_mol": 6.1, "centre": "Si2", "centre's_charge": 1.62, "centre's_neighbours": [{"atoms": "Si2–Si11", "group": "SiH(Si)(Si), which leaves", "length_ang": 3.517, "bond_order": 0.1, "charge": -0.42}, {"atoms": "Si2–O1", "group": "OH", "length_ang": 1.651, "bond_order": 0.72, "charge": -0.86, "hydrogen_bonds_accepted": 1, "angle_from_the_leaving_atom": 69}, {"atoms": "Si2–F3", "group": "F", "length_ang": 1.633, "bond_order": 0.6, "charge": -0.57, "hydrogen_bonds_accepted": 1, "angle_from_the_leaving_atom": 168}, {"atoms": "Si2–Si4", "group": "SiH(Si)(Si)", "length_ang": 2.327, "bond_order": 0.92, "charge": -0.07, "angle_from_the_leaving_atom": 85}, {"atoms": "Si2–F13", "group": "F", "length_ang": 1.613, "bond_order": 0.63, "charge": -0.57, "hydrogen_bonds_accepted": 0, "angle_from_the_leaving_atom": 78}], "other_imaginary_modes_counted_as_real_per_cm": ["26i"]}, "intermediate 2", "saddle 3", "the products' complex"], "barrier_at_25_C_kJ_per_mol": {"ωB97M-V": 83.0, "PBE0-D3(BJ)": 94.3, "r²SCAN-D4": 92.2, "LC-ωPBE-D3(BJ)": 112.3, "ωB97M-V in C-PCM": 114.1}}, "a_third_path": {"mechanism": "associative: the centre takes a new group, and the bond breaks afterwards", "points": ["the reactants' complex", "saddle 4", "intermediate 3", {"point": "saddle 6", "what": "Between the two ends of its descents, Si2–Si11 breaks, H18 moves from O1 to Si11 and H38 moves from O15 to O1.", "unstable_mode_per_cm": "75i", "that_mode_mostly_changes": ["Si2–Si11", "Si11–H18"], "free_energy_at_25_C_kJ_per_mol": {"ωB97M-V": 85.1, "PBE0-D3(BJ)": 95.1, "r²SCAN-D4": 91.1, "LC-ωPBE-D3(BJ)": 111.3, "ωB97M-V in C-PCM": 110.4}, "energy_without_thermal_terms_by_ωB97M-V_kJ_per_mol": 14.1, "centre": "Si2", "centre's_charge": 1.59, "centre's_neighbours": [{"atoms": "Si2–Si11", "group": "SiH(Si)(Si), which leaves", "length_ang": 3.386, "bond_order": 0.14, "charge": -0.42}, {"atoms": "Si2–O1", "group": "OH", "length_ang": 1.671, "bond_order": 0.68, "charge": -0.83, "hydrogen_bonds_accepted": 2, "angle_from_the_leaving_atom": 72}, {"atoms": "Si2–F3", "group": "F", "length_ang": 1.628, "bond_order": 0.61, "charge": -0.59, "hydrogen_bonds_accepted": 0, "angle_from_the_leaving_atom": 169}, {"atoms": "Si2–Si4", "group": "SiH(Si)(Si)", "length_ang": 2.325, "bond_order": 0.93, "charge": -0.04, "angle_from_the_leaving_atom": 84}, {"atoms": "Si2–F13", "group": "F", "length_ang": 1.615, "bond_order": 0.63, "charge": -0.57, "hydrogen_bonds_accepted": 0, "angle_from_the_leaving_atom": 78}], "other_changing_bonds": [{"atoms": "Si11–H18", "length_ang": 2.477, "bond_order": 0.07}]}, "the products' complex"], "barrier_at_25_C_kJ_per_mol": {"ωB97M-V": 85.1, "PBE0-D3(BJ)": 95.1, "r²SCAN-D4": 91.1, "LC-ωPBE-D3(BJ)": 111.3, "ωB97M-V in C-PCM": 110.4}}, "net_reaction": {"about": "That bond's reaction with the neutral reagent, between separate molecules in the continuum with no explicit water, each at 1 mol/L but for water, which is pure. Against eight measured equilibria, ωB97M-V's net reactions are 28 kJ/mol (109%) too favourable for the four in which HF replaces a borate's OH, and 6 (47%) off on average for the rest. Against the NBS tables (Wagman et al., J. Phys. Chem. Ref. Data 11, Suppl. 2, 1982), ωB97M-V in SMD hydrates a lone HF 14 kJ/mol (43%) too weakly, and a water 4 kJ/mol (16%) too strongly, which by itself makes the side with HF too high.", "smiles": "F + O[Si]1(F)[SiH]2[SiH2][SiH]3[SiH2][SiH]([SiH2]2)[SiH2][SiH]1[SiH2]3 >> O[Si](F)(F)[SiH]1[SiH2][SiH]2[SiH2][SiH2][SiH2][SiH]([SiH2]2)[SiH2]1", "free_energy_at_25_C_kJ_per_mol": {"ωB97M-V": -111.5, "PBE0-D3(BJ)": -87.8, "r²SCAN-D4": -106.1, "LC-ωPBE-D3(BJ)": -94.8, "CCSD(T)": -103.3, "ωB97M-V in C-PCM": -110.9}, "energy_without_thermal_terms_by_ωB97M-V_kJ_per_mol": -142.2}, "starts_in_the_search": 9504, "series": ["A bond on an edge of a ten-atom cage cut from silicon and capped with H, as on a (100) face, in which what changes is the centre's groups", "Si(OH)F–Si on an edge of a ten-atom cage cut from silicon and capped with H, as on a (100) face with each etchant"], "structures_ang": {"the separate cluster": ["O 1.305 3.374 -0.833", "Si 0.378 2.084 -1.282", "F -0.307 2.451 -2.728", "Si 1.627 0.115 -1.586", "Si 2.592 -0.420 0.487", "Si 0.909 -0.690 2.102", "Si -0.546 -2.404 1.425", "Si -1.532 -1.852 -0.633", "Si 0.149 -1.584 -2.251", "Si -2.754 0.138 -0.391", "Si -1.330 1.868 0.309", "Si -0.308 1.303 2.346", "H 2.168 3.522 -1.252", "H 2.679 0.344 -2.618", "H 3.526 0.664 0.897", "H 3.372 -1.682 0.364", "H 1.534 -1.048 3.409", "H 0.208 -3.681 1.294", "H -1.606 -2.597 2.453", "H -2.453 -2.946 -1.059", "H -0.456 -1.234 -3.565", "H 0.896 -2.862 -2.410", "H -3.392 0.508 -1.685", "H -3.831 -0.058 0.618", "H -2.070 3.157 0.424", "H -1.351 1.124 3.393", "H 0.595 2.406 2.774"], "the reactants' complex": ["O -0.592 1.460 -0.687", "Si 0.429 0.427 0.094", "F 1.461 1.362 0.984", "Si -0.740 -0.968 1.577", "Si -2.290 -2.119 0.241", "Si -1.152 -3.321 -1.426", "Si 0.326 -4.835 -0.407", "Si 1.899 -3.672 0.893", "Si 0.782 -2.457 2.564", "Si 3.126 -2.212 -0.479", "Si 1.667 -0.710 -1.540", "Si 0.072 -1.872 -2.814", "F -0.275 5.316 -1.143", "O -1.171 4.586 1.145", "O 0.755 3.647 2.498", "O -2.673 2.488 0.674", "O 0.093 3.364 -2.436", "H -1.396 1.806 -0.215", "H -1.429 -0.128 2.598", "H -3.228 -1.141 -0.374", "H -3.082 -3.062 1.078", "H -2.143 -4.068 -2.254", "H 1.029 -5.630 -1.451", "H -0.436 -5.778 0.457", "H 2.835 -4.639 1.536", "H 1.761 -1.695 3.387", "H 0.050 -3.393 3.460", "H 4.119 -1.457 0.334", "H 3.864 -2.992 -1.510", "H 2.406 0.279 -2.375", "H 0.756 -2.665 -3.873", "H -0.837 -0.897 -3.475", "H -0.083 4.446 -1.741", "H -0.826 4.888 0.247", "H -0.366 4.222 1.693", "H -1.801 3.811 0.985", "H 1.116 2.873 2.026", "H 1.496 4.269 2.584", "H -2.923 1.973 1.460", "H -3.497 2.639 0.183", "H -0.132 2.600 -1.837", "H 1.032 3.258 -2.666"], "saddle 1": ["O -0.830 1.060 -1.874", "Si -0.467 -0.420 -0.968", "F -1.442 -1.388 -1.861", "Si 1.851 -0.525 -1.286", "Si 2.569 1.703 -1.048", "Si 1.898 2.533 1.046", "Si 2.901 1.214 2.712", "Si 2.176 -1.012 2.507", "Si 2.860 -1.800 0.403", "Si -0.150 -1.030 2.826", "Si -1.193 0.245 1.159", "Si -0.432 2.463 1.357", "F -0.132 -2.501 0.041", "O -2.077 -3.703 0.577", "O -3.920 -2.299 -0.654", "O 0.039 1.415 -4.220", "O -3.120 2.118 -1.683", "H -0.470 1.196 -2.839", "H 2.156 -1.043 -2.650", "H 4.056 1.754 -1.118", "H 2.029 2.547 -2.149", "H 2.363 3.945 1.181", "H 2.539 1.743 4.056", "H 4.383 1.280 2.577", "H 2.822 -1.834 3.573", "H 2.616 -3.255 0.236", "H 4.332 -1.578 0.307", "H -0.429 -0.373 4.136", "H -0.698 -2.409 2.896", "H -2.679 0.181 1.239", "H -0.738 2.973 2.722", "H -1.122 3.342 0.374", "H -2.847 -3.210 0.149", "H -1.771 1.494 -1.800", "H -2.221 -3.668 1.538", "H -1.066 -3.091 0.312", "H -3.363 -1.885 -1.336", "H -4.579 -2.816 -1.143", "H 0.175 0.576 -4.692", "H 0.915 1.836 -4.195", "H -3.131 2.761 -0.954", "H -3.799 1.462 -1.454"], "intermediate 1": ["O 0.229 1.072 2.068", "Si -0.883 -0.308 0.970", "F -1.988 -1.326 0.127", "Si 0.056 0.617 -0.979", "Si 0.062 -1.146 -2.531", "Si 1.243 -2.979 -1.652", "Si 3.453 -2.297 -1.243", "Si 3.472 -0.546 0.323", "Si 2.278 1.260 -0.589", "Si 2.547 -1.351 2.328", "Si 0.337 -2.051 1.962", "Si 0.337 -3.775 0.367", "F -2.157 0.413 1.765", "O -0.318 3.540 1.441", "O -3.901 1.833 0.228", "O -3.883 -0.041 -1.455", "O -2.403 3.816 -0.429", "H 0.144 1.005 3.034", "H -0.757 1.753 -1.497", "H 0.743 -0.716 -3.785", "H -1.329 -1.539 -2.886", "H 1.247 -4.086 -2.654", "H 4.249 -3.446 -0.726", "H 4.085 -1.842 -2.514", "H 4.882 -0.125 0.572", "H 2.354 2.452 0.298", "H 2.916 1.623 -1.886", "H 3.362 -2.516 2.776", "H 2.610 -0.319 3.398", "H -0.306 -2.497 3.232", "H 1.184 -4.905 0.842", "H -1.040 -4.296 0.156", "H -3.399 1.411 0.962", "H -1.034 3.647 0.774", "H 0.014 2.037 1.841", "H 0.467 3.941 1.036", "H -3.919 1.110 -0.534", "H -3.337 2.632 -0.079", "H -3.472 0.192 -2.303", "H -3.254 -0.657 -1.024", "H -2.041 3.732 -1.328", "H -2.850 4.679 -0.407"], "saddle 2": ["O 2.007 0.343 0.920", "Si 2.071 -1.261 0.509", "F 3.645 -1.556 0.777", "Si 1.566 -1.900 -1.670", "Si 0.038 -3.688 -1.694", "Si -2.200 -3.010 -1.840", "Si -2.375 -1.614 -3.719", "Si -1.256 0.404 -3.293", "Si 1.034 -0.025 -2.993", "Si -2.040 1.342 -1.292", "Si -1.237 -0.085 0.390", "Si -2.753 -1.859 0.128", "F 1.382 -2.155 1.665", "O 3.117 1.633 2.818", "O 0.718 3.490 0.862", "O -0.582 2.517 2.776", "O 1.199 1.696 4.526", "H 1.085 0.676 0.797", "H 2.868 -2.435 -2.177", "H 0.276 -4.519 -0.481", "H 0.400 -4.520 -2.878", "H -3.030 -4.234 -2.052", "H -1.813 -2.292 -4.923", "H -3.811 -1.329 -4.005", "H -1.387 1.305 -4.478", "H 1.709 1.162 -2.397", "H 1.680 -0.277 -4.315", "H -1.401 2.696 -1.197", "H -3.507 1.613 -1.427", "H -1.907 0.568 1.606", "H -2.632 -2.855 1.238", "H -4.210 -1.519 0.062", "H 2.719 1.095 2.035", "H -1.063 1.738 2.400", "H 3.904 1.161 3.148", "H 2.411 1.650 3.561", "H 0.802 4.456 0.918", "H 0.223 3.323 0.041", "H -0.033 2.949 1.987", "H 0.068 2.175 3.472", "H 1.312 2.311 5.272", "H 1.005 0.829 4.923"], "intermediate 2": ["O 0.109 0.659 -2.186", "Si 1.673 0.946 -1.859", "F 2.498 -0.289 -2.527", "Si 2.290 1.223 0.364", "Si 1.651 3.357 1.135", "Si -0.231 3.405 2.537", "Si -0.051 1.642 4.074", "Si -0.300 -0.385 2.920", "Si 1.597 -0.680 1.570", "Si -2.259 -0.347 1.626", "Si -2.108 1.271 -0.071", "Si -2.197 3.201 1.269", "F 2.165 2.195 -2.762", "O -1.751 -2.879 -1.377", "O -0.837 -1.412 -3.368", "O 1.441 -2.730 -3.498", "O 0.603 -3.918 -1.382", "H -0.632 0.920 -1.451", "H 3.781 1.198 0.287", "H 1.450 4.228 -0.057", "H 2.835 3.885 1.872", "H -0.172 4.706 3.272", "H -1.121 1.765 5.105", "H 1.259 1.687 4.785", "H -0.299 -1.517 3.897", "H 1.390 -1.781 0.587", "H 2.754 -1.071 2.426", "H -3.404 -0.261 2.586", "H -2.373 -1.733 1.057", "H -3.536 1.240 -0.579", "H -3.336 3.297 2.237", "H -2.282 4.447 0.444", "H -0.014 -1.949 -3.590", "H 1.107 -3.624 -0.598", "H -2.480 -3.499 -1.552", "H -1.989 -2.407 -0.555", "H -1.300 -1.928 -2.634", "H -0.483 -0.552 -2.936", "H 1.790 -3.257 -4.237", "H 2.091 -2.025 -3.317", "H 1.022 -3.484 -2.213", "H -0.351 -3.545 -1.301"], "saddle 3": ["O 0.571 -1.018 1.901", "Si 1.804 0.024 2.038", "F 2.372 -0.120 3.543", "Si 1.369 2.242 1.478", "Si 1.899 2.605 -0.789", "Si 0.066 2.494 -2.247", "Si -1.591 3.910 -1.379", "Si -2.468 2.938 0.568", "Si -0.793 2.834 2.215", "Si -3.284 0.795 0.057", "Si -1.437 -0.576 -0.401", "Si -0.712 0.289 -2.460", "F 3.046 -0.551 1.149", "O 1.701 -3.973 -1.331", "O -0.577 -4.059 -0.058", "O 0.284 -3.474 2.307", "O 2.618 -1.673 -1.474", "H -0.157 -0.830 1.078", "H 2.361 2.996 2.299", "H 2.493 3.970 -0.856", "H 2.961 1.635 -1.176", "H 0.536 3.025 -3.563", "H -1.020 5.258 -1.097", "H -2.685 4.087 -2.376", "H -3.538 3.823 1.120", "H -1.178 1.886 3.298", "H -0.649 4.181 2.839", "H -4.308 0.961 -1.021", "H -4.034 0.316 1.258", "H -2.106 -1.860 -0.876", "H 0.458 -0.491 -2.983", "H -1.705 0.280 -3.578", "H -1.075 -4.883 -0.196", "H 2.079 -2.970 -1.356", "H 2.331 -4.528 -0.836", "H 0.809 -4.006 -0.847", "H -0.111 -3.784 1.417", "H -1.167 -3.331 -0.349", "H 0.433 -2.442 2.212", "H -0.379 -3.629 3.005", "H 2.799 -1.262 -0.608", "H 1.982 -1.086 -1.920"], "the products' complex": ["O 1.643 -1.378 1.885", "Si 2.412 -0.010 2.290", "F 3.908 -0.208 1.714", "Si 1.453 1.969 1.538", "Si 1.913 2.072 -0.774", "Si 0.122 2.702 -2.167", "Si -1.547 3.828 -0.960", "Si -2.415 2.428 0.711", "Si -0.769 1.982 2.331", "Si -3.121 0.365 -0.158", "Si -1.295 -0.638 -1.234", "Si -0.728 0.709 -3.067", "F 2.619 0.011 3.894", "O 1.814 -3.153 -0.016", "O -0.581 -4.108 0.357", "O -0.713 -2.223 2.437", "O 2.190 -2.082 -2.305", "H -0.145 -0.636 -0.292", "H 2.191 3.080 2.200", "H 3.046 3.024 -0.932", "H 2.402 0.730 -1.197", "H 0.653 3.585 -3.245", "H -0.979 5.054 -0.334", "H -2.634 4.244 -1.888", "H -3.556 3.105 1.394", "H -1.042 0.661 2.960", "H -0.824 3.012 3.404", "H -4.233 0.554 -1.129", "H -3.617 -0.483 0.962", "H -1.579 -2.046 -1.624", "H 0.312 0.064 -3.915", "H -1.930 0.962 -3.907", "H -0.610 -5.045 0.615", "H 1.926 -2.715 -0.942", "H 1.851 -2.430 0.688", "H 0.887 -3.562 0.052", "H -0.834 -2.882 1.718", "H -1.194 -4.025 -0.393", "H 0.688 -1.620 2.159", "H -1.419 -1.568 2.318", "H 2.274 -1.117 -2.218", "H 1.460 -2.214 -2.932"], "saddle 4": ["O 0.081 2.086 -1.886", "Si 0.285 1.262 -0.425", "F 1.957 1.536 -0.416", "Si 0.384 -1.086 -0.322", "Si -1.580 -1.997 0.573", "Si -2.070 -0.959 2.621", "Si -0.296 -1.407 4.096", "Si 1.702 -0.512 3.243", "Si 2.142 -1.535 1.172", "Si 1.444 1.818 3.061", "Si -0.321 2.300 1.585", "Si -2.292 1.373 2.449", "F -1.905 0.973 -0.717", "O 3.324 0.300 -2.630", "O 1.212 0.939 -3.917", "O -0.585 -0.964 -4.149", "O -2.637 -0.053 -2.712", "H -0.844 2.270 -2.116", "H 0.695 -1.678 -1.655", "H -2.722 -1.889 -0.373", "H -1.365 -3.449 0.841", "H -3.327 -1.536 3.183", "H -0.585 -0.811 5.431", "H -0.151 -2.879 4.279", "H 2.818 -0.810 4.189", "H 2.273 -3.002 1.398", "H 3.436 -1.048 0.618", "H 1.154 2.365 4.417", "H 2.709 2.442 2.584", "H -0.453 3.775 1.396", "H -3.481 1.751 1.642", "H -2.506 1.902 3.828", "H -2.284 0.428 -1.746", "H 2.088 0.602 -3.482", "H 3.419 -0.650 -2.451", "H 3.108 0.700 -1.765", "H 0.597 0.152 -4.068", "H 0.761 1.482 -3.185", "H -0.855 -1.152 -5.065", "H -0.271 -1.813 -3.792", "H -1.857 -0.408 -3.239", "H -3.200 -0.816 -2.492"], "intermediate 3": ["O -0.256 1.819 2.057", "Si -0.353 1.270 0.433", "F 1.107 0.246 0.853", "Si -1.586 -0.648 -0.163", "Si -0.149 -2.259 -1.081", "Si 1.053 -1.315 -2.866", "Si -0.494 -0.665 -4.511", "Si -1.955 0.952 -3.634", "Si -3.112 -0.012 -1.828", "Si -0.674 2.824 -3.015", "Si 0.863 2.214 -1.350", "Si 2.294 0.581 -2.238", "F -1.711 2.336 0.185", "O 1.703 -1.593 2.445", "O 2.487 -0.125 4.471", "O -0.679 -2.037 3.450", "O -0.087 0.458 4.163", "H -0.908 2.514 2.244", "H -2.323 -1.235 1.000", "H -0.926 -3.417 -1.612", "H 0.786 -2.794 -0.054", "H 1.972 -2.342 -3.442", "H -1.267 -1.852 -4.975", "H 0.225 -0.109 -5.693", "H -2.934 1.348 -4.691", "H -3.860 -1.195 -2.346", "H -4.120 0.945 -1.293", "H -1.564 3.923 -2.546", "H 0.025 3.317 -4.237", "H 1.657 3.409 -0.931", "H 2.987 1.088 -3.458", "H 3.353 0.202 -1.261", "H -0.435 -0.462 3.959", "H -1.404 -2.162 2.814", "H 2.137 -1.112 3.220", "H 1.478 -0.867 1.767", "H 3.139 0.571 4.279", "H 2.779 -0.544 5.298", "H 0.810 -1.914 2.792", "H -0.804 -2.711 4.139", "H 0.886 0.336 4.380", "H -0.140 1.013 3.276"], "saddle 5": ["O -0.916 0.092 -2.316", "Si 0.396 0.971 -1.832", "F 1.457 0.613 -3.021", "Si 1.454 0.500 0.186", "Si 2.060 2.539 1.181", "Si 0.286 3.409 2.437", "Si -0.062 1.837 4.146", "Si -1.102 -0.050 3.222", "Si 0.239 -0.994 1.539", "Si -3.090 0.618 2.171", "Si -2.406 1.660 0.179", "Si -1.640 3.684 1.116", "F 0.146 2.540 -2.111", "O -0.243 -3.910 -1.272", "O -0.666 -2.301 -3.304", "O 1.898 -2.051 -3.826", "O 2.237 -3.264 -1.591", "H -1.644 0.249 -1.654", "H 2.695 -0.214 -0.251", "H 2.502 3.466 0.101", "H 3.236 2.276 2.057", "H 0.747 4.698 3.038", "H -0.947 2.404 5.204", "H 1.233 1.488 4.799", "H -1.281 -1.094 4.276", "H -0.604 -1.839 0.646", "H 1.270 -1.894 2.135", "H -3.907 1.384 3.167", "H -3.870 -0.634 1.911", "H -3.742 2.186 -0.322", "H -2.608 4.427 1.987", "H -1.255 4.671 0.058", "H 0.277 -2.260 -3.663", "H 2.545 -2.647 -0.899", "H -0.457 -4.854 -1.372", "H -0.654 -3.625 -0.436", "H -0.625 -2.944 -2.526", "H -0.843 -1.376 -2.920", "H 2.369 -2.369 -4.614", "H 2.041 -1.087 -3.773", "H 2.196 -2.756 -2.484", "H 1.280 -3.551 -1.370"], "saddle 6": ["O -0.390 -0.719 -1.722", "Si 0.887 0.213 -1.179", "F 2.086 -0.544 -1.980", "Si 1.510 0.215 1.061", "Si 2.058 2.404 1.719", "Si 0.191 3.599 2.470", "Si -0.678 2.375 4.275", "Si -1.660 0.403 3.467", "Si -0.025 -0.926 2.430", "Si -3.240 0.947 1.822", "Si -1.974 1.620 -0.039", "Si -1.359 3.761 0.714", "F 0.896 1.642 -1.931", "O -0.208 -3.439 -1.014", "O -0.530 -1.670 -4.126", "O 1.753 -2.799 -4.417", "O 1.978 -3.920 -2.042", "H -1.226 -0.346 -1.347", "H 2.780 -0.579 1.065", "H 2.725 3.080 0.571", "H 3.070 2.276 2.807", "H 0.664 4.931 2.955", "H -1.716 3.178 4.984", "H 0.398 2.080 5.264", "H -2.209 -0.384 4.613", "H -0.665 -1.996 1.613", "H 0.811 -1.610 3.459", "H -4.230 1.898 2.425", "H -4.016 -0.304 1.549", "H -3.080 2.042 -0.992", "H -2.462 4.655 1.193", "H -0.669 4.547 -0.358", "H -0.659 -0.954 -4.776", "H 2.694 -3.494 -1.536", "H -0.201 -3.519 -0.046", "H -0.396 -2.492 -1.199", "H 0.390 -2.102 -4.293", "H -0.520 -1.257 -3.193", "H 2.463 -2.163 -4.618", "H 1.771 -3.451 -5.140", "H 1.959 -3.494 -2.957", "H 1.032 -3.706 -1.552"]}, "run_times": ["search by a learned potential (OrbMol-v2) plus a model of solvation (42 atoms): 896 s on 32 vCPUs (AMD EPYC).", "convergence of saddles, with the descents to their ends, by B3LYP-D4 in C-PCM water, in PySCF, 6 runs (42 atoms): 1,378 to 3,410 s each on 32 vCPUs (AMD EPYC, Intel Xeon).", "relaxation of the lowest candidates by B3LYP-D4 in C-PCM water, in PySCF, 7 runs (42 atoms): 317 to 2,057 s each on 32 vCPUs (AMD EPYC, Intel Xeon).", "vibrations by B3LYP-D4 in C-PCM water, in PySCF, 35 runs (27 to 42 atoms): 934 to 2,790 s each on 32 vCPUs (AMD EPYC, Intel Xeon).", "def2-TZVPD single points in PySCF, in four functionals in SMD water, and in ωB97M-V also in C-PCM and a vacuum, 12 runs (42 atoms): 947 to 1,773 s each on 16 vCPUs (AMD EPYC, Intel Xeon).", "search by a learned potential (OrbMol-v2) plus a model of solvation, 3 runs (15 to 29 atoms): 46 to 392 s each on 16 vCPUs (AMD EPYC, Intel Xeon).", "relaxation of the lowest candidates by B3LYP-D4 in C-PCM water, in PySCF, 2 runs (27 to 29 atoms): 264 to 748 s each on 16 vCPUs (AMD EPYC).", "relaxation of the lowest candidates by B3LYP-D4 in C-PCM water, in PySCF, 2 runs (2 to 15 atoms): 12 to 165 s each on 4 vCPUs (AMD EPYC, Intel Xeon).", "vibrations by B3LYP-D4 in C-PCM water, in PySCF, 2 runs (2 to 15 atoms): 7 to 311 s each on 4 vCPUs (AMD EPYC).", "search by a learned potential (OrbMol-v2) plus a model of solvation (2 atoms): 11 s on 4 vCPUs (AMD EPYC).", "def2-TZVPD single points in PySCF, in four functionals in SMD water, and in ωB97M-V also in C-PCM and a vacuum, 2 runs (27 to 29 atoms): 542 to 900 s each on 8 vCPUs (AMD EPYC).", "def2-TZVPD single points in PySCF, in four functionals in SMD water, and in ωB97M-V also in C-PCM and a vacuum, 2 runs (2 to 15 atoms): 11 to 170 s each on 4 vCPUs (AMD EPYC)."]}